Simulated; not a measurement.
{"title": "H₂O₂ breaking the last Si–Si back bond of (*Si)SiF₃, on Si(110), with one H on each top Si atom (after 2 HF)", "sort": "cleavage of the last back bond", "process": "chemical etching, by neutral molecules or atoms in a vacuum, with no ions, light or solvent", "equation": "(*Si)SiF₃ + H₂O₂(g) → *Si(OH) + SiF₃(OH)(g)", "notation": "A star marks an atom that is bound to the rest of the solid, a dot a dangling bond, and (g) one molecule or atom in the gas.", "surface": "Si(110), with one H on each top Si atom. On the reacting Si atom, F took the place of H. The surface had already been through (*Si)(*SiH)₂SiF + HF(g) → (*Si)(*SiH)SiF₂ + *SiH₂. Then came (*Si)(*SiH)SiF₂ + HF(g) → (*Si)SiF₃ + *SiH₂. Each earlier step gave the lowest such product that a search found, whatever its barrier.", "molecules": ["H₂O₂, hydrogen peroxide"], "series": [{"series": "A molecule breaks one of a surface atom's bonds (the proton's relay: none; the surface: Si(110), with one H on each top Si atom; the site: 1; the bond: to *Si (a back bond); the atom's end groups: F₃; the atom's bonds to the solid: 1; the earlier steps: 2 × HF)", "what_changes": "the etchant", "here": "H₂O₂"}, {"series": "A molecule breaks one of a surface atom's bonds (the etchant: H₂O₂; the proton's relay: none; the atom's end groups: F₃; the atom's bonds to the solid: 1; the earlier steps: 2 × HF; the kind of bond: one to the solid)", "what_changes": "the surface and its site", "here": "Si(110), with one H on each top Si atom; site 1; (*Si)SiF₃; bond to *Si (a back bond)"}, {"series": "A molecule breaks one of a surface atom's bonds (the etchant: H₂O₂; the proton's relay: none; the surface: Si(110), with one H on each top Si atom; the site: 1; the atom's end groups at first: F; the kind of bond: one to the solid; the earlier steps' gas: HF)", "what_changes": "the number of earlier steps on that atom, and where an atom has unlike bonds the one that breaks", "here": "2, (*Si)SiF₃, bond to *Si (a back bond)"}], "method": {"slab": "The slab was cut from the bulk crystal, with 5 atomic layers and an H-capped back. The lowest layer and its H are held. For this record DFT relaxed all but the 24 held atoms of the slab's 88 (Si₆₀H₂₅F₃), in a periodic cell of 11.53 by 10.87 Å at 90° (1.25 nm²) that is 27.5 Å high. The cell's sides and the held atoms' places were set beforehand, with our DFT code, another plane-wave PAW code.", "dft": "Plane-wave PAW DFT in VASP 6.6.1, with a cutoff of 500 eV, a 2×2 mesh of k-points shifted from Γ by 0.5 and 0.5 of a step, Gaussian smearing of 0.01 eV and a dipole correction. Each gas is one molecule in a box, at the same cutoff. The PAW datasets are VASP's F_GW_new, H_GW, O_GW_new and Si, whose projectors are applied in real space on slabs. Structures were converged on r²SCAN+rVV10's own forces, to 0.03 eV/Å unless a doubt says otherwise, by our optimiser, in which a learned potential only chooses the next point. Each energy is then a single point from a fresh start, with its total moment held at a whole number. Where a closed shell on a slab had orbitals that polarise easily, or a narrow gap, a start with opposed moments was tried too, and a triplet if that won, if the gap was narrow or, in r²SCAN+rVV10, if one atom had filled and empty levels close together. A molecule with a small gap was tried at other total moments. Other methods began from r²SCAN+rVV10's moments, and on a slab kept an open shell's total. The lowest state is given, and that search can miss a lower one. The values in HSE06-D3(BJ), rev-vdW-DF2 and RPBE are such single points on r²SCAN+rVV10's structures, and not those methods' own minima or saddles. RPBE has no dispersion term, so can put a state that dispersion binds, as it does a large adsorbed molecule, far too high. Short launches in RPBE start each run, seed its spins, and print the charges of r²SCAN+rVV10's orbitals, which they then hold still. Their energies and forces, of which VASP can warn, aren't used. HSE06's exact exchange is on VASP's coarser grid (PRECFOCK = Fast), which by an estimate puts about 1% of such cases off by 0.02 to 0.05 eV, or over 10% of a small value.", "search": "Paths were searched with the potential PET-MAD (PET-MAD-S 1.6, learned from r²SCAN without spin), with D3(BJ) added. From 1 choice of reacting atoms it relaxed 105 poses with the bonds half made, tried to climb from 13 of them to saddles, and drove the bonds from 26 other starts, and found 2 paths, repeats included. 2 of the lowest paths were then tried in DFT. A path, or another reaction altogether, may exist. Beside those counts, a second search from 22 new starts, with another learned potential, offered DFT no further path. Paths that begin after some other reaction were refused. That was so for 2 of the first search's tries, so another reaction may come first. The lowest product was also sought by a second search, from new starts. In a further try DFT led the etchant to the bond along 1 open line, which PET-MAD had helped to choose. On a line, one of the etchant's atoms was held near points 0.2 Å apart while the rest relaxed roughly, and was then let go. Saddles were sought freely from the humps of any line that ended as asked. Of 1 start, 1 gave the step's new bonds with no other change, and none took the etchant to another atom or bond. That gave no whole path that could be used.", "zero_point_terms": "They are harmonic, from the vibrations of 12 atoms at and around the reacting bonds, with all the others held. DFT's are from central differences of 0.03 Å, which soften the turning of an X–H, so that a free H₂'s or HF's reads up to about 200i cm⁻¹. "}, "known_errors": ["Where 17 saddles from the same search were set against experiments, mostly for small molecules on silicon and metals, r²SCAN+rVV10's energy from the gas was off by 0.38 eV on average (70% of their mean size), and too low in 16. Against seven measured activation energies of eliminations from silanes, halodisilanes and germanes in the gas, r²SCAN+rVV10 with zero-point terms was off by 0.18 eV on average (8%), and missed our mark on the changes between like reactions (0.28 eV off, or about 100% of their mean size). On those molecules ωB97M-V (7%) and CCSD(T) (5%) met our marks. The highest step of one atom's removal didn't predict the measured activation energies of eight whole etches of Si and SiO₂, and missed our mark. Three of those, all by halogens or their atoms, had a stage for which no path to a stable product was found, and the other five were off by 0.8 eV on average (about 80%). These checks, and any counts of repeated searches, are from calculations in our DFT code, another code. The quickest 26 of 28 steps that were searched afresh in both codes had the same sort of outcome, though in one a search found only a part of the path. Their r²SCAN+rVV10 barriers and other energies differed by a mean 0.018 eV (under 2%), and by at most 0.05 eV but for two reaction energies (0.13 and 0.28 eV), whose searches probably found different products. The other 2 weren't compared.", "In a random 44 steps with a whole barrier, a harder search from another seed moved that by a mean 0.04 eV (3%), and lowered no highest saddle by over 0.05 eV, but in two it found only a barrier 0.3 or 0.5 eV (5 or 48%) higher. Of eight with a partial or stray path, it lowered one by 1.05 eV (75% of those barriers' mean). Of 11 with no barrier, it gave a saddle in one. ", "Energies are electronic ones, extrapolated to no smearing, with no zero-point, thermal or entropy terms and no spin–orbit coupling. They hold for this slab and coverage, and the slab's size wasn't varied for this case.", "A surface that earlier steps prepared may not be in its lowest form. ", "The earlier steps leave the group in a pit, where its neighbours' new atoms can press on it, and its leaving relieves that strain. "], "doubts": ["In this step both of the molecule's halves form new bonds. A step in which one atom is taken and the rest escapes as a radical wasn't searched, and may be easier."], "reacting_bonds": {"mechanism_searched": "The reacting Si atom gains OH, and the Si atom from which it parts gains OH.", "where_the_product's_search_began": "directly", "bonds_to_form": ["Si49–O89", "Si46–O90"], "bonds_to_break": ["O89–O90", "Si49–Si46"]}, "outcome": "No path for this step was found, so the barrier is unknown. The search ended thus: “The etchant had already reacted where the path began.” The product is the lowest that a separate search with the potential found, relaxed by DFT. But a freer search for the etchant's first reaction there, which has a record of its own, did find a path on which this bond parts. One line along which DFT led the etchant did end with the step's bonds made and parted, though it gave no saddle that leads there. In r²SCAN+rVV10 its rough points rose by up to 1.66 eV, and its top lay at +1.48 eV from the reactants apart. So from that line's start the barrier is probably no higher than that rise.", "values": [{"quantity": "barrier", "definition": "No path was found.", "eV": null}, {"quantity": "adsorption energy", "definition": "The energy of the adsorbed complex less that of the reactants apart. It's negative where the gas binds, before it reacts. Only places near the reacting sites were searched.", "eV": {"r²SCAN+rVV10": -0.26, "HSE06-D3(BJ)": -0.2, "rev-vdW-DF2": -0.22, "RPBE": 0.06}, "agreement": "The slab's 3 methods with dispersion agree on the sign, and span 0.06 eV, or 23% of r²SCAN+rVV10's value. RPBE, without dispersion, has the opposite sign to r²SCAN+rVV10.", "zero_point_term_to_add_eV": {"r²SCAN+rVV10": 0.03}}, {"quantity": "reaction energy", "definition": "The energy of the products apart less that of the reactants apart. It's negative where the step releases energy.", "eV": {"r²SCAN+rVV10": -6.4, "HSE06-D3(BJ)": -6.16, "rev-vdW-DF2": -6.04, "RPBE": -6.59}, "agreement": "The slab's 3 methods with dispersion agree on the sign, and span 0.36 eV, or 6% of r²SCAN+rVV10's value. RPBE, without dispersion, has the same sign as r²SCAN+rVV10.", "zero_point_term_to_add_eV": {"r²SCAN+rVV10": 0.01}}], "states": {"about": "All of these are r²SCAN+rVV10's, unless a key names another method. An atom's number is its place in the cell, and a bonded neighbour is any atom within about 1.3 times the sum of the covalent radii, which at a saddle can be a mere contact. Energies count from the surface before the step, with any arriving gas far away. Stiff vibrations are the harmonic ones above 1300 cm⁻¹, of the atoms around the reacting bonds alone. A slab's gap and edges are those of the whole thin slab at its k-points, surface states and underside included, so they aren't the material's own. Those points omit Γ, so they can overstate even the slab's gap, and serve only to compare states. Where a molecule has no bound empty level, its LUMO is a state of its box. The dipole is the whole cell's, and is positive where its positive end is on top. Bader's charges are left out where their basins were doubtful, and on a slab with covalent bonds between like atoms, where their signs can mislead. Hirshfeld's are on another scale, and are usually several times smaller. ", "in_order": [{"state": "the surface before the step", "is": "a minimum", "lengths_Å": {"Si49–Si46": 2.41}, "bonded_neighbours_Å": {"Si46": "Si37 2.35, Si39 2.36, Si49 2.41, Si28 2.45", "Si49": "F85 1.59, F87 1.59, F84 1.59, Si46 2.41"}, "hirshfeld_charges_e": {"Si46": 0.02, "Si49": 0.47}, "gap_eV": {"r²SCAN+rVV10": 2.06, "HSE06-D3(BJ)": 2.5}, "band_edges_from_the_vacuum_eV": {"r²SCAN+rVV10": {"highest_filled": -5.54, "lowest_empty": -3.48}, "HSE06-D3(BJ)": {"highest_filled": -5.8, "lowest_empty": -3.3}}, "dipole_e_Å": -0.18}, {"state": "the arriving gas", "is": "a molecule of H₂O₂", "lengths_Å": {"O89–O90": 1.45}, "stiff_vibrations_per_cm": [1326, 1430, 3721, 3733], "bonded_neighbours_Å": {"O89": "H91 0.97, O90 1.45", "O90": "H92 0.97, O89 1.45"}, "hirshfeld_charges_e": {"O89": -0.16, "O90": -0.16}, "homo_lumo_gap_eV": {"r²SCAN+rVV10": 5.91, "HSE06-D3(BJ)": 7.35}}, {"state": "the adsorbed complex", "is": "a minimum off the path, the lowest that was found with the gas whole, which may lie at another site", "energy_eV": -0.26, "lengths_Å": {"O89–O90": 1.45, "H91–F85": 1.99, "O89–Si56": 3.3}, "stiff_vibrations_per_cm": [1339, 1426, 3682, 3728], "bonded_neighbours_Å": {"Si56": "H86 1.48, H79 1.48, Si38 2.34, Si53 2.35", "F85": "Si49 1.60", "O89": "H91 0.97, O90 1.45", "O90": "H92 0.97, O89 1.45", "H91": "O89 0.97"}, "hirshfeld_charges_e": {"Si56": 0.12, "F85": -0.14, "O89": -0.15, "O90": -0.14, "H91": 0.12}, "gap_eV": {"r²SCAN+rVV10": 2.06, "HSE06-D3(BJ)": 2.5}, "dipole_e_Å": -0.02}, {"state": "the surface after the step", "is": "a minimum", "lengths_Å": {"Si46–O90": 1.67}, "stiff_vibrations_per_cm": [3788], "bonded_neighbours_Å": {"Si46": "O90 1.67, Si28 2.34, Si39 2.34, Si37 2.34", "O90": "H92 0.96, Si46 1.67"}, "hirshfeld_charges_e": {"Si46": 0.15, "O90": -0.26}, "gap_eV": {"r²SCAN+rVV10": 2.09, "HSE06-D3(BJ)": 2.53}, "band_edges_from_the_vacuum_eV": {"r²SCAN+rVV10": {"highest_filled": -5.27, "lowest_empty": -3.17}, "HSE06-D3(BJ)": {"highest_filled": -5.5, "lowest_empty": -2.97}}, "dipole_e_Å": 0.03}, {"state": "the leaving gas", "is": "a molecule of SiHOF₃", "lengths_Å": {"Si49–O89": 1.6}, "stiff_vibrations_per_cm": [3871], "bonded_neighbours_Å": {"Si49": "F84 1.56, F87 1.57, F85 1.57, O89 1.60", "O89": "H91 0.96, Si49 1.60"}, "hirshfeld_charges_e": {"Si49": 0.65, "O89": -0.29}, "homo_lumo_gap_eV": {"r²SCAN+rVV10": 8.53, "HSE06-D3(BJ)": 9.32}}]}, "structures": {"about": "Positions in Å of the reacting groups and the atoms that hold them, with the vacuum along +z. The minima and saddles are r²SCAN+rVV10's. The slab is periodic in its plane, so two bonded atoms may be printed a cell apart.", "the surface before the step": "Si28 5.77 4.06 11.21; Si37 3.80 1.27 13.01; Si39 7.72 1.28 13.01; Si46 5.75 2.58 13.17; Si49 5.65 2.85 15.55; F84 5.91 1.40 16.16; F85 4.21 3.14 16.15; F87 6.64 3.72 16.44", "the surface after the step": "Si28 5.77 4.08 11.04; Si37 3.83 1.32 12.92; Si39 7.70 1.32 12.92; Si46 5.77 2.65 12.88; O90 5.77 3.65 14.22; H92 5.75 3.23 15.08"}, "run_times": ["search for the lowest product with the learned potential PET-MAD and D3(BJ), 3 runs (86 to 92 atoms): 175 to 248 s each on 16 vCPUs (AMD EPYC, Intel Xeon).", "relaxations with the learned potential PET-MAD and D3(BJ) (88 atoms): 217 s on 8 vCPUs (AMD EPYC).", "search for the step's paths with the learned potential PET-MAD and D3(BJ), 2 runs (92 atoms): 2,185 to 6,963 s each on 16 vCPUs (AMD EPYC).", "starts for a second search with the learned potential PET-MAD and D3(BJ), 2 runs (92 atoms): 279 to 411 s each on 8 vCPUs (AMD EPYC, Intel Xeon).", "searches for saddles and their ends with a learned potential, and not DFT, 2 runs (92 atoms): 52 to 165 s each on one shared H100.", "first guesses at the step's saddles with the learned potential PET-MAD and D3(BJ) (92 atoms): 278 s on 16 vCPUs (Intel Xeon).", "relaxations with a learned potential, and not DFT (86 atoms): 22 s on one shared H100.", "checks of the proposed structures with the learned potential PET-MAD and D3(BJ) (92 atoms): 71 s on 8 vCPUs (AMD EPYC).", "single points of a molecule or a capped cluster in HSE06-D3(BJ), ωB97M-V, r²SCAN+rVV10, in a triple-zeta basis, in PySCF, 5 runs (4 to 21 atoms): 19 to 222 s each on 8 vCPUs (Intel Xeon).", "CCSD(T) of a molecule or a capped cluster in a triple-zeta basis, with MP2 in a quadruple-zeta one, in PySCF, 4 runs (17 to 21 atoms): 464 to 1,581 s each on 16 vCPUs (AMD EPYC, Intel Xeon).", "CCSD(T) of a molecule or a capped cluster in a triple-zeta basis, with MP2 in a quadruple-zeta one, in PySCF (4 atoms): 10 s on 8 vCPUs (AMD EPYC).", "search for open lines to the bond with the learned potential PET-MAD and D3(BJ) (92 atoms): 588 s on 16 vCPUs (Intel Xeon)."]}